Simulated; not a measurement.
{"formula": "MgZn7Se8", "space_group": "F-43m", "property": "a calculation that gave no result", "of": {"calculation": "a search for hops corrected by DFT", "settings": {"ion": "Se", "by": "interstitial", "charge": 0, "directions": 1}}, "method": {"name": "a search for hops corrected by DFT, for the crystal as relaxed in r²SCAN", "program": "UPET 0.3.1, and the DFT code"}, "notes": ["The remaining notes are on the crystal's structure and ground state.", "The gap in r²SCAN is typically 20 to 30% too narrow, by our tests."], "structure": {"cell": {"a": 11.402}, "sites": [["Mg", "4a", 0, 0, 0], ["Zn", "4b", 0.5, 0.5, 0.5], ["Zn", "24g", 0, 0.25, 0.25], ["Se", "16e", 0.128, 0.128, 0.128], ["Se", "16e", 0.6251, 0.6251, 0.6251]], "relaxed_in": "r²SCAN", "starting_structure": "an ordered model of a disordered alloy, made by putting other elements into a structure from the Materials Project or the Crystallography Open Database and relaxing it with the learned potential PET-OMat"}, "ground_state": {"method": "r²SCAN", "program": "dft", "energy_above_hull_meV_per_atom": 9, "magnetic_order": "none"}, "notes_on_the_results": {"notes": ["No barrier is given for interstitial Se in a neutral cell, since one candidate hop's saddle wasn't reached or wasn't sought, and the learned potential's rough energy halfway along it leaves open that this hop gives a lower path. The search ran in the learned potential PET-MAD, in a supercell of 64 atoms that repeats every 11.4 Å, with the crystal's lattice held. The supercell is neutral, but its interstitial may pass charge to the crystal's bands, and a real one may be charged. As the potential relaxes it in this supercell, without DFT, the interstitial can rest in several forms. Form A is a pair of Se atoms 2.39 Å apart that share one Se1 site. Form B, which is 0.19 eV higher, is a pair of Se atoms 2.37 Å apart that share one Se2 site. Form C, which is 0.22 eV higher, is a pair of Se atoms 2.35 Å apart that share one Se2 site. Form D, which is 0.38 eV higher, is a pair of Se atoms 2.30 Å apart that share one Se2 site. In r²SCAN, form A is the lowest, and form B is 0.18 eV higher, form C is 0.19 eV higher and form D is 0.40 eV higher. Energies are counted from the interstitial's lowest form, and the potential's values, in the same supercell, are in brackets. Those, and the lengths of the hops, come from structures that the potential relaxed and DFT didn't. The interstitial's hop calculated in r²SCAN is one from form A to form B, in which 3 atoms move together, by 1.65, 1.25 and 1.22 Å, with its saddle at 0.19 eV (0.30). For the lowest interstitial, the form that is 0.18 eV higher, the form that is 0.19 eV higher, the form that is 0.40 eV higher and the saddle at 0.19 eV, DFT's energy is that of a structure which the potential relaxed and DFT didn't. The potential's own energies, on structures that it relaxed and DFT didn't, give 0.30 eV in this supercell. Taken as they stand, DFT's give a path along ⟨110⟩ at 0.19 eV. That figure fails a check, so it may be far off, and doesn't count as a value. For such a defect a potential can be much farther from DFT than for a simple ion in a salt. In the supercell the potential has 0.30 eV for the saddle that limits its own easiest path, and on the same structures, with no atom moved, a second potential, PET-OMat, has 0.18 eV."]}, "run_times": {"this_calculation": ["The learned potential PET-MAD, relaxations and nudged elastic bands for an interstitial's hops (65 atoms, at least 9 paths, minima and saddles relaxed again with 257 atoms): 8.4 min on 16 vCPUs (AMD EPYC).", "The learned potential PET-MAD, finite-difference Hessian to precondition DFT's steps, 5 runs (65 atoms): 37 to 39 s each on 4 vCPUs (Intel Xeon), summing to 3.2 min.", "r²SCAN single point, 5 runs (65 atoms, 1 k-point, spin-polarised): 23 to 25 s each on 16 vCPUs (AMD EPYC), summing to 2.0 min.", "Together these used 3.0 vCPU-hours."]}}